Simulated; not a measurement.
{"formula": "Rb3Ti3O(PO4)3(P2O7)", "space_group": "Pca2_1", "property": "the gap and the moments in a hybrid functional", "method": {"name": "a hybrid functional, starting from the crystal as relaxed in r²SCAN", "program": "dft", "settings": {"hybrid": "B3LYP"}, "run_in": "B3LYP", "as_run": ["The DFT code calculated the crystal as relaxed in r²SCAN, with no atom moved, in B3LYP, which has 20% exact exchange at every range, with parameters fitted to molecules."], "in_general": "Bands and any moments are made self-consistent in the hybrid from the ground state's magnetic order, with atoms held and without spin–orbit coupling. The less a crystal screens, the more exact exchange it needs. In our tests against 125 nonmagnetic solids' measured gaps, HSE06 was mostly nearer where PBE0 gave under 5 eV, which averaged 0.5 too wide. PBE0 was nearer above. Beyond 6.5 eV both fell short. The DFT code gives the levels and the moments, and our own scripts find the band edges among them."}, "notes": ["The DFT code calculated the crystal as relaxed in r²SCAN, with no atom moved, in B3LYP, which has 20% exact exchange at every range, with parameters fitted to molecules."], "values": {"band_gap_by_B3LYP_in_eV": 4.6}, "structure": {"cell": {"a": 18.358, "b": 6.316, "c": 14.847}, "sites": [["Rb", "4a", 0.1486, 0.1321, 0], ["Rb", "4a", 0.1534, 0.1291, 0.5536], ["Rb", "4a", 0.176, 0.1513, 0.2785], ["Ti", "4a", 0.0444, 0.7439, 0.1528], ["Ti", "4a", 0.0514, 0.7441, 0.3897], ["Ti", "4a", 0.1476, 0.7524, 0.7811], ["P", "4a", 0.0025, 0.2457, 0.4204], ["P", "4a", 0.0101, 0.755, 0.6236], ["P", "4a", 0.1024, 0.2547, 0.7775], ["P", "4a", 0.2225, 0.641, 0.1284], ["P", "4a", 0.2269, 0.6437, 0.4373], ["O", "4a", 0.0164, 0.7587, 0.0198], ["O", "4a", 0.0285, 0.759, 0.5236], ["O", "4a", 0.0358, 0.4407, 0.1469], ["O", "4a", 0.0393, 0.0562, 0.1481], ["O", "4a", 0.0487, 0.4408, 0.3974], ["O", "4a", 0.0509, 0.0558, 0.3958], ["O", "4a", 0.0537, 0.2527, 0.8612], ["O", "4a", 0.0593, 0.2512, 0.6895], ["O", "4a", 0.067, 0.7594, 0.8627], ["O", "4a", 0.0705, 0.7481, 0.2696], ["O", "4a", 0.0818, 0.762, 0.6781], ["O", "4a", 0.1477, 0.7469, 0.117], ["O", "4a", 0.1509, 0.4527, 0.7795], ["O", "4a", 0.1546, 0.0645, 0.7805], ["O", "4a", 0.1556, 0.755, 0.4124], ["O", "4a", 0.2112, 0.7593, 0.8881], ["O", "4a", 0.2219, 0.4058, 0.1316], ["O", "4a", 0.2277, 0.4089, 0.4316], ["O", "4a", 0.2341, 0.7237, 0.5405], ["O", "4a", 0.2358, 0.7554, 0.7039]], "relaxed_in": "r²SCAN", "starting_structure": "a measured one from the Crystallography Open Database"}, "notes_on_the_results": {"notes": ["Band gap (B3LYP): 4.60 eV, indirect, from Γ to a point near k = (0, 0.33, 0). The least direct gap is 4.65 eV, at Γ. r²SCAN's own gap is 3.07 eV, and its least direct gap is 3.11 eV. Here k is in the reciprocal axes of the conventional cell."]}, "run_times": {"this_calculation": ["B3LYP single point with band energies (124 atoms, 4 k-points, bands at 1 k-point): 8.3 min on 32 vCPUs (Intel Xeon)."]}}